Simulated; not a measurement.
{"property": "capture of carriers at a defect's level", "host": "monoclinic HfO₂", "formula": "HfO2", "space_group": "P2_1/c", "defect": "Se on a site of O", "symbol": "Se_O", "level": "(+4/+3)", "lies_on": "site 2 of O's 2 kinds (3 Hf at a mean 2.08 Å in the crystal)", "method": "Every value is calculated by DFT, and not measured, in our plane-wave PAW DFT code. Each is under its method's name: the screened hybrid HSE06; DD-r²SCAN, which is r²SCAN with a share of 1/ε∞ = 0.22 of unscreened exact exchange; the middle-range hybrid HISS; or plain r²SCAN, whose gap is too narrow. The cell has 144 sites, on r²SCAN's lattice, with one mean-value k-point and smooth cutoffs centred on 510 eV (HSE06 and HISS) and 540 eV (DD-r²SCAN and r²SCAN). Each charge's start came from a search of many sites, shapes and spins in r²SCAN and HSE06. HSE06 relaxed those starts. To find two states that a downhill path joins, one charge's structure is then given the other charge and relaxed. Each method relaxed both states at those spins, and followed each along the line through the minima, with closed shells kept unpolarised. Lower electronic states were searched for at both minima's structures, and not at the other points. The points take a looser SCF tolerance than the default, which moved a test's energy by under 0.2 meV. Where the carrier leaves its orbital on the defect, the difference of the two curves is extended as a straight line. Levels have Kumagai and Oba's correction (Phys. Rev. B 89, 195205), and count from that method's own band edges. The ions beyond the cell are added, as a second vibration that a point charge displaces, to the relaxation energies, Huang–Rhys factors, light, barriers and cross-sections. Cross-sections follow Alkauskas, Yan and Van de Walle (Phys. Rev. B 90, 075202), on each method's anharmonic curves. All take HSE06's electron–phonon coupling with the bands within 26 meV of the edge, uncorrected for the cell's charge, and a point charge's Sommerfeld factor at HSE06's harmonic mean mass. That analysis is by our own code. There is no spin–orbit coupling, dispersion term, vibrational entropy or narrowing of the gap by vibrations.", "lab_check": {"result": "This kind missed most of the marks that were set before it was compared with measurements. Only its levels passed. The figures are HSE06's, mostly for Si, Ge and GaN, and no gate oxide or silicon nitride was checked.", "levels": "Passed in HSE06 and DD-r²SCAN, and missed in the other two. 55 of 57 were found, and missed by 0.13 eV on average (10% of the gap), and by up to 0.67. DD-r²SCAN's missed by 0.13, HISS's by 0.18 and r²SCAN's by 0.28. Differences within a host missed by 0.14 eV, which is 90% of their mean size, though those over 0.2 eV had the right sign in 93% of pairs. The only three in oxides (Ga₂O₃ and ZnO) were all about 0.4 eV too shallow (34 to 71% of their depth). HSE06's gaps of GaN and AlN are 8% too narrow, and the other hybrids' 5 to 16% too wide. Oxides' gaps may be further off.", "relaxation_energies": "Missed. 20 were too large by 0.17 eV on average (53% of the measured mean), as an offset and not a factor, and the other hybrids' were larger still. In GaN about 0.07 eV of that comes from how the measured ones are defined. Changes within a host were good to 28%, and those over 0.1 eV had the right sign in 96% of pairs. Ten phonon energies were 37% too low, largely as they leave out the ions beyond the cell.", "light": "Missed. All 16 energies were too low, by 0.45 eV on average (17%; DD-r²SCAN's missed by 12% and HISS's by 11%) and by up to 1.3 in ZnO, though changes over 0.2 eV within a host all had the right sign. Ten widths in GaN were within 11% on average, but their order was unreliable.", "cross_sections": "Missed badly. 30 of 44 got a value. The 16 that release under three times their relaxation energy were off by a median factor of 10, and by up to 10⁵. The other 14 were off by a median factor of about 6,000, and by up to 10¹⁰ or more, nearly all too low, as were all 7 at attractive centres.", "barriers": "Missed. The cross-sections' own had a value for only 11, which missed by 0.02 eV on average, or as much as their size. Of the 16 classical barriers on the curves, 8 were under 0.1 eV, and the rest were 0.12 to 2.3 eV. So a high barrier or a small cross-section here doesn't show that the real capture is slow."}, "known_error": "A random sample, of 69 levels of 25 defects, was repeated in HSE06 in a cell about twice as large, at one k-point. In gaps over 2 eV the levels moved by 0.3% of the gap on average, the relaxation energies by 1.5% of their mean and the barriers by 5% of theirs. In narrower gaps those were 1.3%, 7% and 27%, the last mostly in a few cases. Cross-sections typically moved under twofold, but at worst by over 10⁵ (in Ge). By the later, fuller set of those repeats, about one in nine distances between the minima, and one in seven Huang–Rhys factors, moved by 10% or more. Searching 26 crossings in all coordinates changed their barriers by about 20% of their mean, and lowered 5 by over 0.1 eV. In a small cell, VASP's HSE06 repeated 172 sums of the two relaxation energies to 0.3% of their mean in the wider gaps, and to 0.5% in the narrower. In one more it ended in another electronic state, and was 55% higher. A barrier that rests on an extended curve is rough. Searching 47 defects again, with three times the random moves, found a state that was over 0.1 eV lower at 5 of their 154 stable charges (3%), all in oxides.", "definitions": "Q is the mass-weighted distance along the straight line from the higher charge's minimum (x = 0) to the lower's (x = 1). A charge's relaxation energy is its energy at the other's structure above its own minimum. Its phonon energy is from the cell's curvature along Q about that minimum, and its Huang–Rhys factor counts the phonons in its relaxation. A barrier on the curves is the least classical energy at which the two states meet, with the carrier at its band's edge. Tunnelling or a crossing off the line can make a real activation energy far lower, and a repulsive centre's field adds to it. Marcus's is (released − λ)²/4λ, for the mean relaxation energy λ, where the two are within twofold. A capture is inverted if it releases more than the final charge's relaxation energy. Light's energies are vertical ones, between the level and that band's edge. They're given where they lie in the gap and both charges keep the carrier on the defect, and don't show that it glows. A width is at half height, for a Gaussian. It takes one vibration along the line for all those in the cell, and so is narrower than they would give wherever soft and stiff ones both take part. A cross-section is for direct capture by many phonons alone, into one final structure, and is the coefficient over √(3kT/m), with the density-of-states mass. It leaves out capture through excited or hydrogen-like states, other vibrations, Auger capture and light, so a real one can be far larger. The carrier is taken to be in its band, though many oxides trap holes by themselves. A host's atom between the sites, with an empty site beside it, has sometimes just swung aside by about 1 Å, with its bonds whole. A small v is a vacancy.", "notes_with_values_in_HSE06_unless_they_name_another_method": ["In this host HSE06 traps a hole with no defect, about 0.11 eV from its band's edge. So a defect binds one only by as much as its level is deeper than that.", "Some of these results are doubtful; see the notes after them."], "band_gap_eV": {"HSE06": 5.72, "DD-r²SCAN": 6.58, "HISS": 6.58, "r²SCAN": 4.59}, "level_above_valence_band_eV": {"HSE06": 1.82, "DD-r²SCAN": 2.18, "HISS": 2.4, "r²SCAN": 0.91}, "distance_between_the_minima_u½Å": {"HSE06": 4.69, "DD-r²SCAN": 4.96, "HISS": 4.96, "r²SCAN": 4.57}, "longest_move_of_an_atom_Å": {"HSE06": 0.48, "DD-r²SCAN": 0.5, "HISS": 0.51, "r²SCAN": 0.47}, "part_of_each_relaxation_energy_from_ions_beyond_the_cell_eV": 0.28, "states": [{"charge": 4, "net_spin_μB": 0, "structure_in_HSE06": "One Se lies between the sites, with 3 O at 1.80 to 2.00 Å and 4 Hf at 2.57 to 3.15 Å. A 3-fold site of O is empty, 1.75 Å from the Se.", "relaxation_energy_eV": {"HSE06": 1.87, "DD-r²SCAN": 1.96, "HISS": 2.16, "r²SCAN": 1.51}, "phonon_energy_meV": {"HSE06": 46, "DD-r²SCAN": 46, "HISS": 49, "r²SCAN": 42}, "Huang_Rhys_factor": {"HSE06": 38.0, "DD-r²SCAN": 40.0, "HISS": 42.0, "r²SCAN": 32.0}}, {"charge": 3, "net_spin_μB": 1, "structure_in_HSE06": "One Se lies between the sites, with 2 O at 1.93 to 1.98 Å and 3 Hf at 2.55 to 2.83 Å. A 3-fold site of O is empty, 1.51 Å from the Se.", "relaxation_energy_eV": {"HSE06": 1.85, "DD-r²SCAN": 1.96, "HISS": 2.02, "r²SCAN": 1.81}, "phonon_energy_meV": {"HSE06": 23, "DD-r²SCAN": 23, "HISS": 24, "r²SCAN": 23}, "Huang_Rhys_factor": {"HSE06": 72.0, "DD-r²SCAN": 77.0, "HISS": 77.0, "r²SCAN": 70.0}}], "electron_capture": {"reaction": "Se_O(+4) + e⁻ → Se_O(+3)", "centre": "attractive", "energy_released_eV": {"HSE06": 3.9, "DD-r²SCAN": 4.4, "HISS": 4.17, "r²SCAN": 3.67}, "barrier_on_the_curves_eV": {"DD-r²SCAN": "over 2.5"}, "Marcus's_barrier_eV": {"HSE06": 0.56, "DD-r²SCAN": 0.76, "HISS": 0.52, "r²SCAN": 0.61}, "emitted_light_eV": {"HSE06": 2.05, "DD-r²SCAN": 2.44, "HISS": 2.15, "r²SCAN": 1.87}, "its_width_at_0_K_eV": {"HSE06": 0.54, "DD-r²SCAN": 0.55, "HISS": 0.55, "r²SCAN": 0.55}, "absorbed_light_that_frees_the_carrier_eV": {"DD-r²SCAN": 6.36, "HISS": 6.33}, "doubts_on_the_cross_section": "An attractive centre often captures much faster through its hydrogen-like states.", "direct_multiphonon_cross_section_at_300_K_cm²": {"HSE06": 3.2e-24, "DD-r²SCAN": "under 1e-24", "HISS": "under 1e-24", "r²SCAN": 1.6e-22}, "in_HSE06": {"coupling_eV_per_u½Å": 0.0055, "coupling_taken_at": "Se_O(+3)", "Sommerfeld_factor_at_300_K": 42.0, "coefficient_at_300_K_cm³_per_s": 3e-17, "cross_section_cm²": {"150 K": 1.3e-24, "450 K": 1.8e-23}, "its_activation_energy_near_300_K_eV": 0.08}}, "hole_capture": {"reaction": "Se_O(+3) + h⁺ → Se_O(+4)", "centre": "repulsive", "energy_released_eV": {"HSE06": 1.82, "DD-r²SCAN": 2.18, "HISS": 2.4, "r²SCAN": 0.91}, "barrier_on_the_curves_eV": {"HSE06": 0.0, "DD-r²SCAN": 0.02, "HISS": 0.02}, "Marcus's_barrier_eV": {"HSE06": 0.0, "DD-r²SCAN": 0.01, "HISS": 0.01, "r²SCAN": 0.08}, "emitted_light_eV": {"DD-r²SCAN": 0.22, "HISS": 0.25}, "absorbed_light_that_frees_the_carrier_eV": {"HSE06": 3.67, "DD-r²SCAN": 4.14, "HISS": 4.43, "r²SCAN": 2.72}, "doubts_on_the_cross_section": "A point charge overstates the repulsion of so heavy or weakly screened a carrier.", "direct_multiphonon_cross_section_at_300_K_cm²": {"HSE06": 1.8e-21, "DD-r²SCAN": 1.2e-21, "HISS": 1.1e-21, "r²SCAN": 2.6e-23}, "its_range_among_the_hybrids_in_decades": 0.2, "in_HSE06": {"coupling_eV_per_u½Å": 0.018, "coupling_taken_at": "Se_O(+4)", "Sommerfeld_factor_at_300_K": 6.2e-08, "coefficient_at_300_K_cm³_per_s": 1.2e-14, "cross_section_cm²": {"150 K": 1.5e-23, "450 K": 1.6e-20}, "its_activation_energy_near_300_K_eV": 0.15}}, "agreement_between_methods": {"the_level_lies": {"in the gap's lower half": "HSE06, DD-r²SCAN, HISS and r²SCAN"}, "the_lower_barrier_on_the_curves_is": {"the hole's": "HSE06, DD-r²SCAN, HISS and r²SCAN"}, "the_electron's_capture_is": {"inverted": "HSE06, DD-r²SCAN, HISS and r²SCAN"}, "the_hole's_capture_is": {"not inverted": "HSE06 and r²SCAN", "inverted": "DD-r²SCAN and HISS"}, "range_of_λ_among_the_hybrids_as_percent_of_its_mean": 12}, "atoms_in_HSE06": {"orbital_that_takes_the_carrier": "By Löwdin's projections at x = 0.4 and one k-point, which can make like atoms differ, it has 39% on Se1 (mostly p), 20% on O1 (mostly p), 7% on Hf2 (mostly d) and 5% on O2 (mostly p), and 2% on the half of the atoms that is furthest from the defect.", "bonds_and_near_distances_that_change_most_Å_from_+4_to_+3": ["O1–Se1 1.799 → 2.523", "O1–Hf7 2.531 → 2.166", "Hf1–Se1 3.598 → 3.358", "Hf2–Se1 3.029 → 2.828", "Hf5–Se1 3.148 → 3.327", "Hf6–Se1 3.581 → 3.439"], "columns": "atom | place at x = 0, in Å from the defect's middle | move to x = 1, in Å | moments at x = 0 and 1, in μB | Bader charges likewise", "nearest_atoms": ["Se1 | 0.01 0.45 -0.75 | 0.10 -0.15 0.21 | 0.00 0.42 | 0.94 0.36", "O1 | -0.16 1.10 -2.42 | 0.07 0.22 -0.43 | 0.00 0.11 | -1.21 -1.31", "O2 | -0.56 2.15 -0.19 | 0.02 -0.07 0.00 | 0.00 0.14 | -1.26 -1.22", "O3 | 0.37 -1.23 -1.77 | -0.02 -0.02 0.02 | 0.00 0.09 | -1.29 -1.25", "O4 | 1.95 -0.90 1.53 | 0.09 -0.05 0.07 | 0.00 0.03 | -1.42 -1.42", "Hf1 | 0.74 0.29 2.77 | 0.00 -0.02 -0.02 | 0.00 0.01 | 2.76 2.75", "Hf2 | 1.30 -2.19 -0.03 | 0.00 -0.01 0.04 | 0.00 0.05 | 2.74 2.71", "Hf3 | -2.20 0.63 0.56 | 0.03 0.01 -0.01 | 0.00 0.02 | 2.65 2.65", "Hf4 | 1.86 0.19 -2.65 | -0.14 0.08 -0.01 | 0.00 0.01 | 2.73 2.74", "O7 | 2.36 1.73 -1.21 | 0.00 0.03 0.00 | 0.00 0.00 | -1.40 -1.40", "Hf5 | -1.38 2.93 -2.11 | 0.05 -0.09 -0.04 | 0.00 0.01 | 2.79 2.79", "Hf6 | 3.38 0.66 0.45 | 0.01 -0.01 -0.01 | 0.00 0.00 | 2.78 2.77", "Hf7 | -0.91 0.53 -4.77 | 0.03 0.07 0.04 | 0.00 0.01 | 2.79 2.79"]}, "curves_in_HSE06": {"columns": "x | Q in u½Å | the cell's energy in eV above its own minimum, of Se_O(+4) | of Se_O(+3). Brackets mark a point that the curve leaves out, as one charge's electrons are changing their state there or before it, and a dash one that wasn't obtained.", "points": ["-0.50 | -2.35 | 2.671 | 5.545", "-0.40 | -1.88 | 1.456 | 4.159", "-0.29 | -1.35 | 0.633 | 3.096", "-0.20 | -0.94 | 0.274 | 2.510", "0.00 | 0.00 | 0.000 | 1.564", "0.20 | 0.94 | 0.158 | 0.928", "0.40 | 1.87 | 0.493 | 0.487", "0.60 | 2.81 | 0.874 | 0.206", "0.80 | 3.75 | 1.242 | 0.051", "1.00 | 4.69 | 1.590 | 0.000", "1.33 | 6.24 | 2.193 | 0.166", "1.62 | 7.58 | 2.870 | 0.635", "1.89 | 8.84 | 3.769 | 1.421", "2.16 | 10.14 | 5.036 | 2.616"]}, "host_crystal": {"primitive_cell_Å": ["5.1136 0.0000 -0.0068", "0.0000 5.1816 0.0000", "-0.8647 0.0000 5.2237"], "supercell_matrix": [[-1, 2, -1], [1, 2, 1], [2, -1, -1]], "nearest_image_Å": 12.4, "means_over_directions_in_r²SCAN": {"optical_permittivity": 4.55, "static_permittivity": 17.6, "mean_longitudinal_optical_phonon_meV": 83}, "masses_of_one_band_and_valley_in_HSE06": {"electron": {"density_of_states": 1.6, "harmonic_mean": 1.3}, "hole": {"density_of_states": 3.1, "harmonic_mean": 2.7}}}, "notes_on_the_results": {"notes_with_values_in_HSE06_unless_they_name_another_method": ["This Se_O(+4) lies 0.60 eV above the lowest that was found at that charge, which lies on site 1 of O's 2 kinds (4 Hf at a mean 2.20 Å in the crystal). The level between the two charges' lowest states, which needs a change of site, is at 2.42 eV from the valence band's edge.", "In Se_O(+4), Se has left its site.", "In Se_O(+3), Se has left its site.", "Se_O(+3) is never the lowest charge (a negative U), by at least 0.59 eV: +4 and +2 are equal at 1.83 eV from the valence band's edge, though their lowest states and its own aren't all on one kind of site.", "In DD-r²SCAN the carrier moves to other atoms on the way to the conduction band, and the curves follow it. Its first orbital might give a lower barrier.", "In DD-r²SCAN the bound on the electron's barrier holds only on this straight line. Two parabolas with the mean relaxation energy would cross at under half that height, so a bent path may be far lower."]}, "run_times": ["HSE06 relaxation and search for lower electronic states in our DFT code, 4 runs (144 atoms): 29 to 33 s each on one H100.", "HSE06 in our DFT code: both charges' relaxations, the points of both curves, and the searches for lower electronic states (144 atoms): 253 s on one H100.", "HSE06 relaxation of the perfect supercell, and band edges in the primitive cell, in our DFT code (144 atoms): 19 s on one H200.", "HSE06 electron–phonon couplings with the band edges in our DFT code (144 atoms): 173 s on one H100.", "DD-r²SCAN in our DFT code: both charges' relaxations, the points of both curves, and the searches for lower electronic states (144 atoms): 311 s on one H100.", "DD-r²SCAN relaxation of the perfect supercell, and band edges in the primitive cell, in our DFT code (144 atoms): 17 s on one H200.", "HISS in our DFT code: both charges' relaxations, the points of both curves, and the searches for lower electronic states (144 atoms): 298 s on one H100.", "HISS relaxation of the perfect supercell, and band edges in the primitive cell, in our DFT code (144 atoms): 49 s on one H200.", "r²SCAN in our DFT code: both charges' relaxations, the points of both curves, and the searches for lower electronic states (144 atoms): 1,973 s on 32 vCPUs (AMD EPYC 9755).", "r²SCAN relaxation of the perfect supercell, and band edges in the primitive cell, in our DFT code (144 atoms): 20 s on 32 vCPUs (AMD EPYC)."]}